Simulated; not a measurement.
{"material": "amorphous SiO₂/largely crystalline HfO₂ with an oxide layer of Po, at 10.9×10¹⁴ cations/cm²", "family": "thinner and thicker dipole layers between amorphous silica and largely crystalline hafnia", "design": {"dopant": "Po", "codopant": null, "share": 50, "cations": 12}, "added_cations_1e14_per_cm2": {"Po": 10.88}, "method": "Learned potentials made this structure. NEP89 quenched the two films, and PET-MAD relaxed them, and then, with every mass set to 25 u, melted the middle of the stack at 5000 K, held it at 3200 K for 4.5 ps, cooled it to 1400 K in 9 ps and then to 100 K, and relaxed it. r²SCAN at 500 eV (PAW, Γ point, dipole correction) then relaxed it for up to 12 steps, towards 0.12 eV/Å. Atoms tagged 0 stayed where the potentials put them, and those tagged 2 moved as one body. The undoped stacks' and crystalline oxides' values were calculated beforehand in the DFT code, with the same PAW files. A threshold shift is the vacuum step of a blank, which is the same stack with a layer of HfO₂, less this stack's. The blank's layer has as many cations as this one. What HSE06 adds to the blank is taken from a blank with eight. No cell was tested for whether bonds still join the silica to the hafnia.", "check_against_measurements": "At this dose the method failed its check. With La, Al and Y, mean shifts from the blank were 0.37 V off, where predicting no shift gives 0.29, though the three came out in the measured order. From the stack with no layer, which wasn't the check's zero, they were 0.20 V off. The measured values were interpolated or scaled from other doses, and the other elements and quantities are unchecked at this one. No measured shift was compared for Po.", "limits": "There is no silicon channel, gate metal or fixed charge, and the layer was put at the interface by hand. The potentials have no explicit long-range electrostatics. PET-MAD's energies favour large dipoles more than r²SCAN's do, so it probably exaggerates differences between layers. The slab's free faces can set its gap. The melt's height is fixed by an assumed volume for each oxide, which the added thickness mostly repeats.", "note": "This is one small glass. Its step scatters from glass to glass by 0.6 to 1.2 V, depending on the layer, so only the mean of many is a prediction. A state's shares are as the DFT code divides it among the atoms, and another division would give other shares.", "zero_of_the_shifts": "The blank only adds HfO₂ to HfO₂, which should shift nothing, yet its vacuum step lies 0.41 ± 0.05 V from that of the stack with no layer, for an unknown cause. So the zero of these shifts is unsure by about that much, and those from the blank were mostly more negative than the measured ones.", "threshold_shift_of_all_cells_V": {"mean": -0.994, "standard_error": 0.062, "cells": 125, "mean_from_the_stack_with_no_layer": -0.578}, "r2SCAN": {"vacuum_step_hafnia_less_silica_eV": -1.174, "slab_gap_eV": 0.793, "highest_filled_state_shares": {"Si": 0.01, "O": 0.43, "Hf": 0.08, "Po": 0.48}, "lowest_empty_state_shares": {"Si": 0.04, "O": 0.51, "Hf": 0.0, "Po": 0.45}, "threshold_shift_V": -0.648, "largest_force_left_eV_per_angstrom": 0.218, "dopants": {"Po": {"effective_coordination_number": 3.92, "oxygen_bond_angstrom": 2.117, "share_of_its_oxygens_on_Si": 0.22, "share_of_its_oxygens_on_Hf": 0.56}}, "Si_O_Si_bridges": 40, "oxygens_on_one_Si": 17, "O_O_bonds": 1}, "structure_from_the_learned_potentials": {"cell_angstrom": [10.5, 10.5, 31.0], "elements": "Si Si Si O O O O O Si O O O O O O O O O Si O Si O O O Si O O O O O Si O Si O O Si Si O Si Si Si O O O Si O O O Si O O Si O Si Si O O O O O O O O Si O O O Si Si O Si Si Hf O O Hf Hf O Hf O O O O O O Hf O Hf O Hf Hf O O Hf Hf O O O O Hf O O Hf O O O O Hf Hf Hf O Hf O O O O O Hf O O O O O Hf O Hf Hf O Hf O O O Hf O Hf O O O O O Hf O O O Po O Po O O O O O Po O Po O O Po O O O Po O O Po O O O Po O Po Po Po O O O O Po O O", "tags": "101000110010010110110100101010110101100011110110011011010001100101011000122122212221121222221212122211121121112211112121112121221111222221211121111111111111111111111111111111111111", "positions_angstrom": [[5.54, 9.57, 10.444], [5.356, 6.507, 5.837], [5.559, 1.603, 9.122], [4.18, 5.397, 5.676], [1.628, 4.806, 5.604], [1.114, 8.47, 7.771], [4.76, 2.507, 10.171], [6.376, 0.203, 17.162], [8.049, 5.33, 6.049], [6.78, 2.412, 8.502], [7.779, 4.713, 12.257], [6.089, 2.103, 5.985], [2.906, 4.525, 7.9], [4.011, 10.029, 10.344], [0.042, 10.028, 5.972], [6.158, 6.373, 13.794], [0.784, 9.212, 17.329], [6.75, 5.894, 5.244], [3.14, 5.555, 9.124], [6.062, 9.418, 11.953], [1.043, 8.726, 6.179], [5.604, 8.109, 9.703], [2.514, 9.02, 5.62], [9.442, 9.755, 8.305], [0.616, 1.599, 9.559], [4.476, 9.098, 7.523], [2.674, 9.713, 12.406], [7.927, 3.803, 6.557], [3.716, 1.532, 12.225], [8.487, 1.21, 6.754], [1.268, 4.244, 10.809], [1.976, 0.984, 10.248], [0.017, 8.71, 8.929], [5.137, 3.96, 12.296], [3.513, 2.834, 5.963], [4.066, 2.984, 11.539], [10.065, 10.089, 11.455], [0.571, 7.324, 5.518], [4.574, 1.642, 6.336], [4.758, 7.742, 8.357], [5.02, 0.421, 18.001], [9.97, 0.994, 10.598], [6.308, 0.267, 9.689], [1.633, 6.713, 16.193], [0.358, 5.767, 5.957], [0.726, 3.194, 9.712], [0.459, 9.168, 10.421], [5.62, 6.753, 7.42], [9.351, 6.058, 8.483], [2.59, 3.68, 11.572], [8.695, 4.995, 9.618], [4.083, 9.208, 5.942], [7.783, 2.678, 15.711], [1.595, 9.281, 13.527], [9.804, 0.37, 7.176], [9.708, 7.366, 9.305], [4.896, 7.964, 5.218], [0.142, 5.61, 7.578], [4.504, 1.344, 7.941], [9.041, 0.038, 16.03], [4.721, 3.863, 15.712], [0.369, 1.413, 7.881], [4.37, 0.25, 5.518], [9.706, 1.83, 20.548], [9.456, 5.36, 5.222], [1.8, 5.573, 10.051], [3.315, 7.041, 8.523], [3.024, 0.337, 11.319], [7.391, 9.867, 12.791], [8.207, 6.273, 7.369], [3.06, 4.377, 6.277], [7.349, 2.369, 6.966], [6.331, 7.493, 20.409], [9.865, 5.183, 25.726], [6.368, 7.99, 25.781], [8.033, 10.077, 21.65], [1.119, 9.141, 25.35], [9.867, 10.433, 25.727], [8.116, 3.891, 25.355], [1.06, 2.001, 17.101], [1.117, 7.671, 23.96], [1.115, 5.147, 23.768], [2.866, 5.184, 25.722], [8.724, 4.879, 14.661], [4.616, 8.57, 20.164], [2.867, 1.308, 24.252], [0.276, 10.088, 12.931], [8.119, 9.14, 25.355], [6.364, 2.741, 25.782], [6.366, 1.304, 24.257], [1.116, 3.891, 25.35], [8.114, 2.42, 23.968], [0.252, 3.072, 19.866], [2.868, 6.557, 24.252], [7.944, 4.91, 21.738], [4.625, 10.397, 23.769], [8.151, 6.074, 20.146], [2.868, 7.994, 25.777], [4.622, 5.148, 23.77], [4.617, 3.891, 25.352], [10.048, 7.01, 18.557], [3.038, 6.265, 22.136], [1.184, 10.145, 21.648], [8.118, 7.67, 23.966], [9.726, 6.188, 22.151], [6.339, 9.031, 21.891], [8.116, 5.144, 23.772], [2.9, 7.494, 20.504], [9.851, 7.51, 20.589], [2.571, 8.638, 16.715], [4.62, 7.672, 23.964], [9.865, 1.305, 24.255], [9.814, 9.111, 21.951], [8.309, 0.971, 20.067], [9.937, 1.258, 22.107], [6.354, 6.286, 22.08], [8.116, 10.395, 23.772], [6.56, 2.349, 20.351], [6.366, 5.181, 25.729], [10.354, 4.653, 17.148], [2.919, 8.986, 21.921], [6.601, 5.476, 16.234], [1.115, 10.396, 23.768], [7.284, 0.786, 15.337], [9.87, 7.993, 25.778], [4.579, 10.18, 21.584], [4.621, 9.141, 25.353], [1.115, 2.42, 23.961], [1.253, 5.884, 18.07], [0.044, 4.548, 11.792], [6.36, 1.075, 22.026], [3.937, 7.522, 15.46], [6.368, 6.555, 24.256], [4.618, 2.422, 23.962], [9.866, 6.556, 24.254], [6.367, 10.431, 25.731], [2.868, 10.434, 25.72], [2.683, 7.273, 18.422], [2.865, 2.743, 25.776], [4.462, 5.194, 9.97], [4.434, 4.7, 21.698], [2.885, 0.925, 22.0], [9.867, 2.743, 25.779], [1.131, 5.926, 20.272], [0.888, 4.415, 21.668], [3.874, 9.84, 17.628], [2.435, 6.037, 14.452], [5.305, 0.668, 19.63], [8.362, 7.676, 16.627], [0.516, 5.202, 14.222], [2.086, 9.682, 15.002], [6.353, 6.796, 18.405], [0.157, 3.443, 15.611], [7.64, 0.86, 13.309], [1.959, 2.219, 18.871], [6.815, 3.825, 18.79], [4.257, 1.876, 17.544], [6.087, 7.563, 15.393], [8.609, 3.167, 20.941], [1.113, 8.521, 20.326], [8.606, 9.424, 11.77], [6.12, 5.59, 11.273], [2.717, 3.645, 21.647], [2.441, 4.247, 18.444], [8.143, 5.901, 17.805], [0.428, 0.709, 19.969], [7.166, 9.146, 14.268], [6.271, 3.741, 21.827], [9.322, 9.345, 17.592], [4.64, 3.298, 19.978], [4.938, 4.61, 18.354], [6.718, 4.109, 14.603], [9.427, 5.817, 12.952], [4.591, 5.933, 20.088], [5.406, 1.352, 14.774], [1.395, 7.644, 13.474], [7.242, 5.138, 9.508], [3.716, 2.139, 15.492], [2.158, 3.935, 15.458], [8.102, 8.592, 20.14]]}, "structure_after_r2SCAN": {"cell_angstrom": [10.5, 10.5, 31.0], "elements": "Si Si Si O O O O O Si O O O O O O O O O Si O Si O O O Si O O O O O Si O Si O O Si Si O Si Si Si O O O Si O O O Si O O Si O Si Si O O O O O O O O Si O O O Si Si O Si Si Hf O O Hf Hf O Hf O O O O O O Hf O Hf O Hf Hf O O Hf Hf O O O O Hf O O Hf O O O O Hf Hf Hf O Hf O O O O O Hf O O O O O Hf O Hf Hf O Hf O O O Hf O Hf O O O O O Hf O O O Po O Po O O O O O Po O Po O O Po O O O Po O O Po O O O Po O Po Po Po O O O O Po O O", "tags": "101000110010010110110100101010110101100011110110011011010001100101011000122122212221121222221212122211121121112211112121112121221111222221211121111111111111111111111111111111111111", "positions_angstrom": [[5.586, 9.582, 10.415], [5.356, 6.507, 5.837], [5.577, 1.574, 9.113], [4.18, 5.397, 5.676], [1.628, 4.806, 5.604], [1.114, 8.47, 7.771], [4.81, 2.473, 10.191], [6.485, 0.161, 17.167], [8.049, 5.33, 6.049], [6.78, 2.412, 8.502], [7.822, 4.78, 12.176], [6.089, 2.103, 5.985], [2.906, 4.525, 7.9], [4.086, 10.125, 10.288], [0.042, 10.028, 5.972], [6.311, 6.48, 13.688], [0.84, 9.188, 17.182], [6.75, 5.894, 5.244], [3.152, 5.552, 9.12], [6.103, 9.44, 11.92], [1.043, 8.726, 6.179], [5.591, 8.1, 9.713], [2.514, 9.02, 5.62], [9.442, 9.755, 8.305], [0.638, 1.611, 9.541], [4.476, 9.098, 7.523], [2.73, 9.668, 12.283], [7.927, 3.803, 6.557], [3.695, 1.556, 12.226], [8.487, 1.21, 6.754], [1.271, 4.252, 10.782], [2.004, 0.997, 10.21], [0.017, 8.71, 8.929], [5.145, 3.981, 12.27], [3.513, 2.834, 5.963], [4.074, 2.998, 11.518], [10.103, 10.111, 11.445], [0.571, 7.324, 5.518], [4.574, 1.642, 6.336], [4.758, 7.742, 8.357], [5.112, 0.451, 17.966], [10.004, 1.017, 10.592], [6.376, 0.238, 9.621], [1.658, 6.787, 16.069], [0.358, 5.767, 5.957], [0.754, 3.203, 9.675], [0.477, 9.18, 10.405], [5.62, 6.753, 7.42], [9.351, 6.058, 8.483], [2.6, 3.696, 11.545], [8.687, 4.973, 9.585], [4.083, 9.208, 5.942], [7.667, 2.692, 15.656], [1.677, 9.255, 13.44], [9.804, 0.37, 7.176], [9.703, 7.366, 9.313], [4.896, 7.964, 5.218], [0.142, 5.61, 7.578], [4.504, 1.344, 7.941], [9.101, 0.049, 15.947], [4.8, 3.728, 15.411], [0.369, 1.413, 7.881], [4.37, 0.25, 5.518], [9.767, 1.841, 20.497], [9.456, 5.36, 5.222], [1.803, 5.584, 10.035], [3.315, 7.041, 8.523], [3.058, 0.36, 11.276], [7.414, 9.918, 12.776], [8.207, 6.273, 7.369], [3.06, 4.377, 6.277], [7.349, 2.369, 6.966], [6.467, 7.497, 20.386], [10.011, 5.174, 25.689], [6.514, 7.981, 25.744], [8.208, 10.052, 21.602], [1.264, 9.132, 25.314], [10.013, 10.424, 25.69], [8.262, 3.882, 25.318], [1.129, 2.045, 17.026], [1.263, 7.662, 23.923], [1.261, 5.138, 23.731], [3.011, 5.175, 25.685], [8.816, 4.874, 14.59], [4.738, 8.546, 20.118], [3.013, 1.299, 24.215], [0.355, 10.096, 12.892], [8.265, 9.131, 25.318], [6.51, 2.732, 25.745], [6.512, 1.295, 24.22], [1.262, 3.882, 25.313], [8.26, 2.411, 23.932], [0.208, 3.102, 19.709], [3.013, 6.548, 24.215], [8.133, 4.886, 21.704], [4.771, 10.388, 23.732], [8.317, 5.993, 20.036], [3.014, 7.985, 25.74], [4.768, 5.139, 23.733], [4.763, 3.882, 25.315], [9.995, 7.097, 18.385], [3.226, 6.285, 22.063], [1.314, 10.157, 21.601], [8.263, 7.661, 23.929], [9.885, 6.169, 22.076], [6.479, 9.03, 21.841], [8.262, 5.135, 23.735], [2.97, 7.488, 20.422], [10.06, 7.488, 20.516], [2.678, 8.66, 16.641], [4.765, 7.663, 23.927], [10.01, 1.296, 24.218], [9.972, 9.041, 21.916], [8.422, 0.918, 19.974], [9.957, 1.169, 22.041], [6.605, 6.319, 22.043], [8.262, 10.386, 23.735], [6.648, 2.338, 20.346], [6.512, 5.172, 25.692], [10.429, 4.713, 17.092], [3.023, 8.935, 21.883], [6.596, 5.494, 16.136], [1.261, 10.388, 23.731], [7.322, 0.76, 15.328], [10.016, 7.984, 25.741], [4.69, 10.127, 21.543], [4.766, 9.132, 25.316], [1.26, 2.411, 23.924], [1.334, 5.979, 18.042], [0.025, 4.539, 11.741], [6.49, 1.068, 21.981], [4.052, 7.52, 15.411], [6.514, 6.546, 24.219], [4.763, 2.413, 23.926], [10.012, 6.547, 24.217], [6.513, 10.422, 25.694], [3.014, 10.425, 25.684], [2.881, 7.291, 18.254], [3.011, 2.734, 25.739], [4.474, 5.192, 9.961], [4.436, 4.606, 21.736], [3.018, 0.866, 21.876], [10.013, 2.734, 25.742], [1.21, 6.244, 19.995], [1.074, 4.249, 21.765], [3.936, 9.918, 17.541], [2.489, 6.056, 14.418], [5.378, 0.664, 19.582], [8.441, 7.665, 16.428], [0.622, 5.196, 14.122], [2.234, 9.673, 14.88], [6.524, 6.921, 18.341], [0.291, 3.478, 15.61], [7.619, 0.928, 13.264], [1.927, 2.299, 18.854], [6.816, 3.825, 18.759], [4.4, 1.924, 17.471], [6.198, 7.555, 15.371], [8.601, 3.097, 20.84], [1.252, 8.677, 20.194], [8.646, 9.463, 11.777], [6.15, 5.588, 11.26], [2.954, 3.434, 22.275], [2.481, 4.301, 18.376], [8.22, 5.918, 17.803], [0.575, 0.778, 19.939], [7.215, 9.184, 14.236], [6.365, 3.782, 21.746], [9.38, 9.281, 17.46], [4.588, 3.259, 19.967], [4.937, 4.565, 18.415], [6.772, 4.151, 14.534], [9.505, 5.814, 12.932], [4.73, 5.874, 20.032], [5.328, 0.965, 14.803], [1.451, 7.628, 13.372], [7.227, 5.14, 9.481], [3.796, 2.018, 15.439], [2.26, 3.982, 15.432], [8.248, 8.568, 20.103]]}, "run_times": ["melt and quench of 2 cells with the learned potential PET-MAD, 64 runs (180 atoms): 2,282 to 5,614 s each on 4 vCPUs (AMD EPYC, Intel Xeon).", "r²SCAN relaxation, 125 runs (180 atoms): 620 to 2,383 s each on 16 vCPUs (AMD EPYC, Intel Xeon).", "HSE06 single point, 4 runs (180 atoms): 995 to 1,113 s each on 16 vCPUs (AMD EPYC)."]}